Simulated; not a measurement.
{"formula": "CrSb2S6", "space_group": "C2/m", "property": "electric field gradients and quadrupole couplings", "method": {"name": "r²SCAN+rVV10", "program": "dft", "known_error": "In our tests on 74 crystals, none a known magnet or with a U, 83 quadrupole couplings lay typically 10% from the measured ones, but small ones can be far off, and in four salts with nearly degenerate d orbitals Fe's Mössbauer splittings were mostly 1.6 to 3 times too large."}, "notes": ["The gradients are for atoms at rest. Vzz is the tensor's principal value of largest size. A coupling is the size of eQVzz/h, for the isotope's tabulated quadrupole moment Q (Stone, IAEA, INDC(NDS)-0833, 2021). A site's number counts its element's sites in the structure's order.", "Spin–orbit coupling is left out, which can move the gradients at and beside Sb. In our tests it moved some heavy elements' by next to nothing, and Bi's in Bi₂Se₃ by over half.", "The gradients are those of the magnetic state, whose order, uneven filling of the orbitals or slight distortion can give a site a gradient or an asymmetry that the structure's symmetry forbids. Where it makes a site's atoms differ, the largest is given. An NQR line leaves out the hyperfine field of that order, which would split it.", "The remaining notes are on the crystal's structure and ground state.", "Without a U, r²SCAN+rVV10 can turn an insulating sulfide or selenide with moments into a metal, as r²SCAN did GaV₄S₈ in our tests, though most such metals had no gap in HSE06 either.", "r²SCAN+rVV10 can give a metal moments that are too large, or that the real one lacks, and can choose the wrong order."], "caution": "Some of these results are doubtful; see the notes after them.", "structure": {"cell": {"a": 15.557, "b": 3.601, "c": 7.197, "beta": 103.2}, "sites": [["Cr", "2a", 0, 0, 0], ["Sb", "4i", 0.3394, 0, 0.6729], ["S", "4i", 0.1587, 0, 0.074], ["S", "4i", 0.1653, 0, 0.5889], ["S", "4i", 0.5033, 0, 0.7743]], "relaxed_in": "r²SCAN+rVV10", "starting_structure": "a calculated one from the Alexandria database"}, "values": {"sites": {"Cr": {"Vzz_1e21_V_per_m2": -0.64, "asymmetry": 0.35, "isotope": "53Cr", "quadrupole_coupling_size_MHz": 2.3, "highest_NQR_line_MHz": 1.18}, "Sb": {"Vzz_1e21_V_per_m2": -2.87, "asymmetry": 0.79, "Vzz_axis": "towards a neighbouring S", "isotope": "121Sb", "quadrupole_coupling_size_MHz": 37.7, "highest_NQR_line_MHz": 10.3}, "S1": {"Vzz_1e21_V_per_m2": -9.12, "asymmetry": 0.22, "isotope": "33S", "quadrupole_coupling_size_MHz": 15.3, "highest_NQR_line_MHz": 7.71}, "S2": {"Vzz_1e21_V_per_m2": -2.59, "asymmetry": 0.41, "isotope": "33S", "quadrupole_coupling_size_MHz": 4.34, "highest_NQR_line_MHz": 2.23}, "S3": {"Vzz_1e21_V_per_m2": 12.0, "asymmetry": 0.38, "isotope": "33S", "quadrupole_coupling_size_MHz": 20.1, "highest_NQR_line_MHz": 10.3}}}, "ground_state": {"method": "r²SCAN+rVV10", "program": "dft", "energy_above_hull_meV_per_atom": 57, "magnetic_order": "antiferromagnetic", "kind_of_order_is_decided_in_this_method": false}, "notes_on_the_results": {"notes": ["By Löwdin's projections, Sb's p orbital along the axis of Vzz holds 0.81 electrons, and the two across it 0.80 each on average. These counts move charge from anions to cations, so they compare only between sites with like neighbours, and to about 0.03 electron. In our tests an imbalance of under 0.2 electron followed the gradient poorly.", "At Cr, S1, S2 and S3, a coarser mesh of k-points may change the gradient by up to a quarter, or by 0.04 × 10²¹ V/m² where it is small.", "The remaining notes are on the crystal's structure and ground state.", "The magnetic order is undecided, since the lowest states are too close to rank with confidence."]}, "run_times": {"this_property": ["r²SCAN+rVV10 single point with electric field gradients, 2 runs (18 atoms, spin-polarised): 54 s (252 k-points) and 1.8 min (486 k-points) on 16 vCPUs (AMD EPYC).", "r²SCAN+rVV10 single point (18 atoms, 320 k-points, spin-polarised): 1.9 min on 16 vCPUs (AMD EPYC).", "Together these used 73 vCPU-minutes."]}}